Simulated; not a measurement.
{"formula": "MgGeO3", "space_group": "Pbca", "property": "effective masses", "method": {"name": "r²SCAN without spin–orbit coupling or phonons, as the bare bands' conductivity masses, averaged over each edge's carriers at 300 K", "program": "The DFT code and BoltzTraP2 26.3.1", "known_error": "We have no test on bands as narrow as its holes', whose masses depend strongly on the functional, and whose real carriers often hop as small polarons, while in our tests the electrons' masses of 12 semiconductors were 8% off HSE06's."}, "notes": ["A carrier's mass is the harmonic mean over directions.", "The distance to the next band is the least at one k-point, among the states within 0.1 eV of the edge.", "A density-of-states mass gives the effective density of states at 300 K, and can lie under the conductivity mass where a band isn't parabolic.", "The remaining notes are on the crystal's structure and ground state.", "A real form can lie above another if it is made at high pressure or temperature. DFT can also misrank two forms, as r²SCAN puts rutile above anatase, and hcp Co above bcc.", "The gap in r²SCAN is typically 20 to 30% too narrow, by our tests."], "caution": "The crystal's structure or ground state is in some doubt; see the notes after the results.", "structure": {"cell": {"a": 5.344, "b": 18.852, "c": 8.947}, "sites": [["Mg", "8c", 0.1506, 0.1233, 0.1569], ["Mg", "8c", 0.1583, 0.1222, 0.5115], ["Ge", "8c", 0.0406, 0.7293, 0.6547], ["Ge", "8c", 0.1939, 0.0278, 0.8398], ["O", "8c", 0.0195, 0.6791, 0.1596], ["O", "8c", 0.0335, 0.6871, 0.4853], ["O", "8c", 0.1283, 0.5557, 0.678], ["O", "8c", 0.1616, 0.1931, 0.7085], ["O", "8c", 0.1696, 0.5696, 0.988], ["O", "8c", 0.184, 0.5647, 0.3379]], "relaxed_in": "r²SCAN", "starting_structure": "a calculated one from the Materials Project"}, "values": {"electron_mass_mₑ": 0.4, "electron_masses_by_direction_mₑ": {"along a": 0.38, "along b": 0.41, "along c": 0.43}, "electron_density_of_states_mass_mₑ": 0.4, "effective_density_of_conduction_states_at_300_K_per_cm3": 6.3e+18, "conduction_bottom_at": "Γ", "distance_to_the_next_conduction_band_eV": 0.36, "hole_mass_mₑ": 12, "hole_masses_by_direction_mₑ": {"along a": 6.2, "along b": 21, "along c": 28}, "hole_density_of_states_mass_mₑ": 8.7, "effective_density_of_valence_states_at_300_K_per_cm3": 6.5e+20, "valence_top_at": "Γ", "distance_to_the_next_valence_band_eV": 0.0}, "ground_state": {"method": "r²SCAN", "program": "dft", "energy_above_hull_meV_per_atom": 6, "magnetic_order": "none"}, "notes_on_the_results": {"notes": ["The remaining notes are on the crystal's structure and ground state.", "The crystal lies 6 meV per atom above another structure of this formula, a measured one (COD 9000963) in space group C2/c."]}, "run_times": {"this_property": ["r²SCAN single point with band energies, 6 runs (80 atoms, 12 k-points): from 37 s (bands at 22 k-points) to 5.5 min (bands at 320 k-points) on 16 vCPUs (AMD EPYC), summing to 14 min.", "BoltzTraP2, band interpolation and Boltzmann transport (80 atoms, 14 bands, 218 irreducible k-points): 7 s on 4 vCPUs (Intel Xeon).", "Together these used 3.7 vCPU-hours."]}}